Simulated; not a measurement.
{"formula": "Y2PdO4", "space_group": "Pbca", "property": "Bader charges", "method": {"name": "r²SCAN, with Bader's analysis of the density", "program": "our DFT code", "known_error": "In our tests on over 100 crystals, our DFT code's and VASP's mean charges of an element differed by 0.01 e in the median, and by about 0.3 e at most, in perchlorates, where our DFT code's match a calculation with all the electrons."}, "notes": ["Sites are numbered by element in the order of the structure's list, and are given only where an element's atoms differ by 0.05 e or more.", "A Bader charge is not an oxidation state: in a salt it's usually smaller, and in an alloy it also counts how the atoms share the space.", "Our own script averages the atoms' charges, and gives any maximum of the density on a bond between two like atoms of a non-metal or metalloid to those atoms."], "caution": "The crystal's structure or ground state is in some doubt; see the notes after the results.", "values": {"mean_charges_e": {"Y": 2.22, "Pd": 0.78, "O": -1.3}, "charges_of_unlike_sites_e": {"O1": -1.17, "O2": -1.44}, "mean_basin_volumes_Å3": {"Y": 12.3, "Pd": 16.9, "O": 12.6}}, "structure": {"cell": {"a": 5.54, "b": 5.563, "c": 11.919}, "sites": [["Y", "8c", 0.0089, 0.0382, 0.3416], ["Pd", "4a", 0, 0, 0], ["O", "8c", 0.1801, 0.6809, 0.9902], ["O", "8c", 0.2421, 0.211, 0.7439]], "relaxed_in": "r²SCAN", "starting_structure": "a calculated one from the Open Quantum Materials Database"}, "ground_state": {"method": "r²SCAN", "program": "our DFT code", "energy_above_hull_meV_per_atom": 16, "magnetic_order": "none"}, "notes_on_the_results": {"notes": ["The remaining notes are on the crystal's structure and ground state.", "In our tests on compounds of Rh, Ir, Pd, Pt or Au with oxygen or a halogen, so narrow a gap in r²SCAN was typically 45 to 65% narrower than HSE06's, which may itself be too wide."]}, "run_times": {"this_property": ["Our DFT code, r²SCAN single point with Bader charges (28 atoms, 100 k-points): 13 s on 16 vCPUs (AMD EPYC)."]}}